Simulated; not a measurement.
{"formula": "Li3GaF6", "space_group": "C2/c", "property": "orbital make-up of the electronic states", "method": {"name": "r²SCAN, with Löwdin's projections of the states", "program": "our DFT code", "known_error": "In our tests on 61 crystals, our DFT code and VASP agreed within 0.05 eV on a centre and 1 point on a share nine times in ten, but another choice of orbitals often changes a share by 10 to 60% of itself, and typically moves a centre by 0.1 eV, or by 0.3 for an early metal's d and 0.7 for a metal's p."}, "notes": ["Our DFT code projects the states on free atoms' orbitals, made orthogonal by Löwdin's method, and our own script averages over energy, so counts and shares are approximate.", "A shell's centre is the mean energy of the middle 80% of its filled states, over all its element's atoms, and its marks are the means around their 10% and 90% points. Its count includes its share of the bonds, so a formally empty shell has one too.", "What a shell has below the lowest energy that is counted, as in the 2s bands of N, O and F, is left out, so its count can be short.", "Energies are from the valence-band top, and states are counted down to −12 eV, or −17 for Ga 4s. A shell may have gaps between its marks, so its centre is a mean and needn't be a level. Weight in a distant band can pull a mark far out, and the centre too.", "The shares of the highest filled and the lowest empty state are means over any states that are degenerate with them. Those within 0.3 eV can differ, since a flatter band nearby can outweigh that state.", "The remaining notes are on the crystal's structure and ground state.", "The gap of a halide in r²SCAN is typically 25 to 35% too narrow, by our tests."], "caution": "Some of these results are doubtful; see the notes after them.", "structure": {"cell": {"a": 14.233, "b": 8.539, "c": 9.915, "beta": 95.56}, "sites": [["Li", "4e", 0, 0.1861, 0.25], ["Li", "8f", 0.0205, 0.3477, 0.5335], ["Li", "8f", 0.1418, 0.1498, 0.77], ["Li", "8f", 0.1688, 0.2949, 0.0506], ["Li", "8f", 0.2029, 0.1419, 0.4317], ["Ga", "4a", 0, 0, 0], ["Ga", "8f", 0.1612, 0.4969, 0.2936], ["F", "8f", 0.0727, 0.0048, 0.1671], ["F", "8f", 0.0735, 0.1642, 0.4338], ["F", "8f", 0.077, 0.1627, 0.938], ["F", "8f", 0.08, 0.4924, 0.9333], ["F", "8f", 0.0917, 0.3398, 0.1946], ["F", "8f", 0.0987, 0.3419, 0.6921], ["F", "8f", 0.2313, 0.3396, 0.8863], ["F", "8f", 0.2389, 0.3451, 0.3907], ["F", "8f", 0.2501, 0.0219, 0.8405]], "relaxed_in": "r²SCAN", "starting_structure": "a measured one from the Crystallography Open Database"}, "values": {"filled_shells": {"Ga 4s": {"electrons_per_atom": 0.4, "centre_eV": -4.72, "lower_mark_eV": -4.8, "upper_mark_eV": -4.5}, "Ga 4p": {"electrons_per_atom": 0.6, "centre_eV": -2.88, "lower_mark_eV": -3.3, "upper_mark_eV": -1.8}, "F 2p": {"electrons_per_atom": 5.7, "centre_eV": -1.41, "lower_mark_eV": -3.3, "upper_mark_eV": -0.4}}, "shares_within_0.3_eV_of_the_valence_band_top_percent": {"F 2p": 99, "the rest": 1}, "shares_within_0.3_eV_of_the_conduction_band_bottom_percent": {"Ga 4s": 26, "F 2p": 10, "Ga 4p": 1, "the rest": 63}, "shares_of_the_highest_filled_state_percent": {"F 2p": 99, "the rest": 1}, "shares_of_the_lowest_empty_state_percent": {"Ga 4s": 25, "F 2p": 8, "the rest": 67}}, "ground_state": {"method": "r²SCAN", "program": "our DFT code", "energy_above_hull_meV_per_atom": 0, "magnetic_order": "none"}, "notes_on_the_results": {"notes": ["The rest of the states lies in shells that aren't named, such as most elements' outer s, or in no orbital, as between the atoms. At the conduction-band bottom it is so large that the named shells are a poor description. Most metals' empty p shells aren't projected on, so their neighbours' counts and shares take in part of that weight."]}, "run_times": {"this_property": ["Our DFT code, r²SCAN single point with density of states (60 atoms, 48 k-points, 384-point k-mesh for the density of states): 2.6 min on 16 vCPUs (Intel Xeon)."]}}